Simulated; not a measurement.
{"formula": "HfRu2IrB", "space_group": "P4/mmm", "property": "optical response and colour of a metal", "method": {"name": "r²SCAN", "program": "dft", "known_error": "In our tests on 21 metals, its reflectance near 633 nm missed the measured one by 4 percentage points in the median, but by 19 to 28 in copper, TiN and AuAl₂, and in an earlier test by 38 in VN."}, "notes": ["The spectrum is that of independent particles, without local fields or spin–orbit coupling. The free electrons' damping isn't calculated, but taken as 0.1 eV. The transitions between bands are smeared by 0.1 eV, and their lifetimes, which would smooth peaks and dips, are left out.", "A reflectance is a flat surface's at normal incidence, and the colour is that of its mirror reflection in daylight. They and ε are means over polarisations. The film is free-standing and has that mean ε, and the sunlight is AM1.5G. The sphere is far smaller than the wavelength, and a value for a range is a mean over photon energy.", "The lowest plasmon is taken as the first energy at which ε₁ rises through zero with an ε₂ under 2, or under 5 if that zero is sharp. The strongest peak of energy loss can lie far higher. Over 8 eV ε₁ often grazes zero, so the plasmon can be many eV wide, and another zero could have counted. Its energy hasn't been tested against measurement."], "values": {"unscreened_plasma_energy_of_free_electrons_eV": 3.94, "least_unscreened_plasma_energy_over_polarisations_eV": 3.48, "polarisation_of_plasmon_and_onset": "across c", "lowest_plasmon_eV": 13.94, "interband_onset_eV": null, "reflectance_percent": {"450 nm": 50, "550 nm": 44, "633 nm": 44, "650 nm": 44}, "permittivity_at_633_nm": {"ε1": 17, "ε2": 14}, "interband_ε2": {"0.5 eV": 19, "0.75 eV": 18, "1 eV": 20, "1.25 eV": 13, "1.5 eV": 10, "2 eV": 14, "3 eV": 29, "5 eV": 13}, "colour_CIELAB": {"L*": 73, "a*": 2, "b*": -5, "C*": 6}, "sunlight_absorbed_by_an_opaque_piece_percent": 53, "daylight_through_a_10_nm_film_percent": 26, "width_of_hyperbolic_range_eV": 0.0, "absorption_of_a_small_sphere_in_water_um2_per_um3": {"400 to 700 nm": 5.4, "700 to 1350 nm": 5.1}, "mean_interband_ε2_from_800_to_2500_nm": 16}, "structure": {"cell": {"a": 4.11, "c": 4.07}, "sites": [["Hf", "1a", 0, 0, 0], ["Ru", "2e", 0, 0.5, 0.5], ["Ir", "1c", 0.5, 0.5, 0], ["B", "1d", 0.5, 0.5, 0.5]], "relaxed_in": "r²SCAN", "starting_structure": "a calculated one from the Alexandria database"}, "ground_state": {"method": "r²SCAN", "program": "dft", "energy_above_hull_meV_per_atom": 4, "magnetic_order": "none"}, "notes_on_the_results": {"notes": ["The free electrons' plasma energy is 3.94 eV (4.1 across c and 3.5 along c). The plasmon is given for light polarised across c, where the crystal conducts best. That polarisation's ε₁ first rises through zero at 1.00 eV, but with an ε₂ of 19 that is too damped to count as a plasmon. The lowest zero that is sharp, or has little loss, is the plasmon at 13.94 eV.", "Up to 8 eV, the mean ε₂ of the transitions between bands has local peaks of 21 at 0.9 eV and 31 at 3.2 eV. For light polarised across c, the ε₂ of the transitions between bands is already over 1 at 0.3 eV, the lowest energy that is looked at, so no onset is given. A clear window, in which it stays under 1 just above the plasmon, is looked for only where the plasmon lies under 5 eV.", "Between 0.5 and 5 eV, a small sphere of it in water absorbs with its most prominent peak at 1.27 eV, where its cross-section for each volume is 6.6 μm² per μm³ and ε is 5.7 + 12i for the polarisation that absorbs most. By 5 eV that cross-section has risen further, to 41. The sphere's plasmon needs ε₁ near −3.5 and a small ε₂.", "From 7.32 eV to 8 eV, the highest that is looked at, ε₁ is negative for one polarisation and positive for another, and that is the widest of several such stretches. But to count as hyperbolic it has to be larger in size than ε₂ in both, and no such range is 0.05 eV wide. Within that stretch it comes nearest at 7.66 eV, where ε is 1.0 + 7.0i across c and −1.0 + 7.1i along c."]}, "run_times": {"this_property": ["r²SCAN single point with independent-particle optics (5 atoms, 864 k-points, 83 bands, k·p interpolation between the k-points): 50 s on 4 vCPUs (AMD EPYC)."]}}